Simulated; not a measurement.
{"formula": "YScPd2Ga2", "space_group": "P-3m1", "property": "electric field gradients and quadrupole couplings", "method": {"name": "r²SCAN", "program": "our DFT code", "known_error": "In our tests on 74 crystals, 83 quadrupole couplings of various elements lay typically 10% from the measured ones, and within 25% four times in five, though small ones can be far off."}, "notes": ["The gradients are for atoms at rest. Vzz is the tensor's principal value of largest size. A coupling is the size of eQVzz/h, for the isotope's tabulated quadrupole moment Q (Stone, IAEA, INDC(NDS)-0833, 2021).", "The gradient at Pd is what is left of large parts that cancel. In our repeats of gradients over 0.3 × 10²¹ V/m² that passed our other checks, our DFT code's and VASP's sizes differed by over a quarter at 3 of 36 sites of Pd and 12 of 55 of Pt."], "caution": "Some of these results are doubtful; see the notes after them.", "values": {"sites": {"Y": {"Vzz_1e21_V_per_m2": -3.1, "asymmetry": 0.0}, "Sc": {"Vzz_1e21_V_per_m2": 0.42, "asymmetry": 0.0, "isotope": "45Sc", "quadrupole_coupling_size_MHz": 2.26, "highest_NQR_line_MHz": 0.484}, "Pd": {"Vzz_1e21_V_per_m2": 13.1, "asymmetry": 0.0, "isotope": "105Pd", "quadrupole_coupling_size_MHz": 210, "highest_NQR_line_MHz": 62.9}, "Ga": {"Vzz_1e21_V_per_m2": 13.5, "asymmetry": 0.0, "Vzz_axis": "along c", "isotope": "69Ga", "quadrupole_coupling_size_MHz": 55.7, "highest_NQR_line_MHz": 27.8}}}, "structure": {"cell": {"a": 4.413, "c": 6.626}, "sites": [["Y", "1a", 0, 0, 0], ["Sc", "1b", 0, 0, 0.5], ["Pd", "2d", "1/3", "2/3", 0.2832], ["Ga", "2d", "1/3", "2/3", 0.7182]], "relaxed_in": "r²SCAN", "starting_structure": "a calculated one from the Alexandria database"}, "ground_state": {"method": "r²SCAN", "program": "our DFT code", "energy_above_hull_meV_per_atom": 8, "magnetic_order": "none"}, "notes_on_the_results": {"notes": ["By Löwdin's projections, Ga's p orbital along the axis of Vzz holds 0.69 electrons, and the two across it 0.95 each on average. These counts move charge from anions to cations, so they compare only between sites with like neighbours, and to about 0.03 electron. In our tests such counts followed large changes of a gradient, but not always those of about 10%.", "At Y, Sc and Pd, a coarser mesh of k-points may change the gradient by up to a quarter, or by 0.04 × 10²¹ V/m² where it is small."]}, "run_times": {"this_property": ["Our DFT code, r²SCAN single point with electric field gradients (6 atoms, 4,500 k-points): 13 s on 16 vCPUs (AMD EPYC).", "Our DFT code, r²SCAN single point with electric field gradients (6 atoms, 2,250 k-points): 29 s on 4 vCPUs (AMD EPYC).", "Our DFT code, r²SCAN single point (6 atoms, 972 k-points): 21 s on 4 vCPUs (AMD EPYC).", "Together these used 6.8 vCPU-minutes."]}}